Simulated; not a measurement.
{"formula": "Sr2TbPaO6", "space_group": "P2_1/c", "property": "relaxed structure and formation energy", "method": {"name": "r²SCAN", "program": "Our DFT code, and our DFT code for spin–orbit coupling", "known_error": "On compounds of Pa to Cm in our tests, with or without rVV10, it missed over 50 measured formation enthalpies by 0.07 to 0.08 eV per atom and 147 volumes by 2.2% on average. Its competing phases and elements may have used any of our builds. Put on one zero, their energies agreed within 0.13 meV per atom in nine of ten, but about one magnetic run in fifty ended in another state."}, "notes": ["A learned potential took the relaxation's first steps, and DFT finished it. No distortion of lower symmetry was looked for, except any that an order of spins or orbitals brings, so the crystal may be unstable against one.", "The values with spin–orbit coupling rest on a further run, with no atom moved. All the others leave it out. With Pa to Cm we haven't tested the coupling's effect on the formation energy against measurement, and it can differ much between functionals and between programs.", "The hull is built from a list of measured and predicted phases of these elements, in the same method. Most of those were relaxed by a learned potential and then loosely by DFT, which in a few left the potential's cell as it was.", "A label such as O1 counts that element's sites, in the structure's order.", "Our list of phases has no other structure of this formula, so none was compared.", "Few compounds of Pa have been made, so a missing competing phase is likelier than usual.", "Tb is calculated as trivalent, with its 4f electrons held in the core, so their moment and levels are left out. Its PAW file is pslibrary's, regenerated with an added f projector that was set by agreement with VASP.", "Protactinium has no stable isotope, so this crystal is radioactive.", "Where empty 5f levels set the gap, that in r²SCAN can be far narrower than a hybrid functional's, and we haven't tested it against measurement.", "With spin–orbit coupling a gap in r²SCAN is usually too narrow, so it needn't be nearer the real one than the gap without."], "structure": {"cell": {"a": 5.982, "b": 6.13, "c": 10.418, "beta": 124.93}, "sites": [["Sr", "4e", 0.2365, 0.0458, 0.7491], ["Tb", "2a", 0, 0, 0], ["Pa", "2d", 0.5, 0, 0.5], ["O", "4e", 0.1535, 0.1965, 0.4462], ["O", "4e", 0.2457, 0.7092, 0.4415], ["O", "4e", 0.3609, 0.042, 0.256]], "relaxed_in": "r²SCAN", "before_relaxation": {"source": "a calculated one from the Alexandria database", "space_group": "P2_1/c", "cell": {"a": 6.022, "b": 6.166, "c": 10.496, "beta": 124.91}, "sites": [["Sr", "4e", 0.2369, 0.0442, 0.749], ["Tb", "2a", 0, 0, 0], ["Pa", "2d", 0.5, 0, 0.5], ["O", "4e", 0.1547, 0.1966, 0.4468], ["O", "4e", 0.2458, 0.7099, 0.4419], ["O", "4e", 0.3601, 0.0415, 0.2563]]}}, "values": {"formation_energy_eV_per_atom": -3.641, "energy_above_hull_meV_per_atom": 0, "band_gap_eV": 3.84, "gap_is_direct": false, "least_direct_gap_eV": 3.91, "density_g_per_cm3": 7.01, "volume_Å3_per_atom": 15.66, "magnetic_order_without_4f_moments": "none", "formation_energy_with_spin_orbit_eV_per_atom": -3.653, "band_gap_with_spin_orbit_eV": 3.6, "least_direct_gap_with_spin_orbit_eV": 3.66, "dimensions_of_bonding": 3, "is_polar": false, "nearest_neighbours_Å": {"Pa–O": 2.18, "Tb–O": 2.28, "Sr–O": 2.5}, "neighbours": {"Sr": "8 O at 2.50 to 3.09 Å [2 more O at 3.58 to 3.67 Å]", "Tb": "6 O (4 at 2.28 and 2 at 2.29 Å) [TbO₆ octahedron, angles 87 to 93°]", "Pa": "6 O (2 at 2.18 and 4 at 2.19 Å) [PaO₆ octahedron]", "O1": "1 Pa at 2.18 Å, 1 Tb at 2.28 Å and 3 Sr (1 at 2.52, 1 at 2.85 and 1 at 3.04 Å)", "O2": "1 Pa at 2.19 Å, 1 Tb at 2.28 Å and 3 Sr (1 at 2.52, 1 at 2.82 and 1 at 3.09 Å)", "O3": "1 Pa at 2.19 Å, 1 Tb at 2.29 Å and 2 Sr at 2.50 and 2.62 Å"}, "shortest_distances_of_other_pairs_Å": {"Sr–Tb": 3.51, "Sr–Pa": 3.51}, "lowest_mixture_of_other_formulas": [{"formula": "Sr4Pa2O9", "space_group": "P2_1/c", "share_of_atoms": 0.75, "formation_energy_eV_per_atom": -3.536, "structure_is_by_analogy": true}, {"formula": "Tb2O3", "space_group": "Ia-3", "share_of_atoms": 0.25, "formation_energy_eV_per_atom": -3.864, "structure_is_from": "the Materials Project"}], "energy_above_that_mixture_meV_per_atom": -23}, "notes_on_the_results": {"notes": ["Through its 8 O, Sr shares faces with 1 Tb and 1 Pa, edges with 4 Sr, 2 Tb and 2 Pa, and corners with 6 Sr, 1 Tb and 1 Pa. Through its 6 O, Tb shares faces with 2 Sr, edges with 4 Sr, and corners with 2 Sr and 6 Pa. Through its 6 O, Pa shares faces with 2 Sr, edges with 4 Sr, and corners with 2 Sr and 6 Tb.", "The formation energy is relative to fcc Sr (ferromagnetic in r²SCAN, unlike the real metal; the moments lower that metal by about 8 meV per Sr atom), hcp Tb (with weak ferromagnetic 5d moments in r²SCAN; another order or stacking of that metal may lie slightly lower), tetragonal Pa and O₂ molecules.", "Formation energies here have false steps from one lanthanide to the next. In our tests against measurement, and relative to La₂O₃, the sesquioxides in plain r²SCAN are bound too weakly by 0.4 eV for each Pr, 0.25 for Nd and 0.1 for Sm, and too strongly for Tb to Tm. The steps are smaller in alloys. The energy above the hull mostly cancels these steps. These calculations overstate the lanthanides' contraction. In our r²SCAN tests against measured cells, insulators' volumes were typically 2% too large with Pr or Nd and 1 to 2% too small with Dy to Tm, against 0.5% too large with Y, La or Lu. Tb's filled 4f level can really lie above the anions' bands, and narrow the gap greatly. Tb₂O₃'s measured optical gap is 3.8 eV (quoted by Gillen et al., arXiv:1208.0503), while in our test HSE06 gave 5.1 with Tb's 4f shell frozen.", "No moments survive from a start with parallel spins.", "The band gap is indirect, from Γ to the zone-boundary point k = (0.5, 0, 0). The least direct gap lies at Γ. Here k is in the reciprocal axes of the conventional cell.", "The earlier builds can't add it with PAW files that hold 4f electrons in the core. The two runs' gaps are 3.60 eV with the coupling and 3.84 eV without it, and the gap that is given adds that change to the ground state's own."]}, "run_times": {"relaxation_and_ground_state": ["The learned potential PET-OMat, first guess at the structure, which DFT may not use (20 atoms): 13 s on 4 vCPUs (AMD EPYC).", "Our DFT code, r²SCAN single point (20 atoms, 36 k-points, spin-polarised): 33 s on 4 vCPUs (Intel Xeon).", "Our DFT code, r²SCAN single point (20 atoms, 120 k-points): 10 s on 16 vCPUs (Intel Xeon).", "Our DFT code, r²SCAN relaxation (20 atoms, 36 k-points, 5 steps): 14 s on 16 vCPUs (Intel Xeon).", "Our DFT code, r²SCAN single point with band energies, 2 runs (20 atoms, 36 k-points): 12 s (bands at 96 k-points) and 12 s (bands at 42 k-points) on 16 vCPUs.", "Our DFT code, r²SCAN single point with band energies (20 atoms, 24 k-points, bands at 13 k-points): 13 s on 4 vCPUs (AMD EPYC).", "Our DFT code, r²SCAN+SOC single point with band energies (20 atoms, 24 k-points, bands at 13 k-points, with a search for the band edges over many further k-points): 2.1 min on 4 vCPUs (Intel Xeon).", "Together these used 25 vCPU-minutes."]}}